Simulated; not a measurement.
{"film": "amorphous Y₂O₃", "guest": "Ge", "charge": "+2", "method": "Plane-wave PAW DFT in our DFT code, at Γ, in fixed periodic cells with one added atom of the guest. Many starts were proposed by a learned potential, and r²SCAN found every structure here, with a cutoff of 330 eV, coarse grids and a held total spin. Energies are single points at those structures, with a free spin and the program's search for lower electronic states, in r²SCAN, r²SCAN+rVV10 and PBEsol at 570 eV, and in HSE06 and DD-PBE0 at 510 eV. (The cutoffs are smooth, and the program's warnings quote their upper ends, 10% higher.) Another method may prefer another site, spin or path than r²SCAN's. DD-PBE0 is PBE0 with 1/ε∞ of exact exchange, here 0.26. A full shell with a wide gap was tested for a magnetic state only in r²SCAN. There is no spin–orbit coupling, and no thermal or zero-point term. A cell's highest filled and lowest empty Kohn–Sham levels are given where they lie at the guest, shifted for its images, which can put them outside the gap.", "cells": "The film is modelled by 6 periodic cells, with no surface, which were chosen from 12 for a low energy and a wide gap. First the learned potential PET-MAD-S 1.6 quenched them from the melt at a median rate of about 600 K/ps, with springs to keep hot anions from pairing. r²SCAN, in an earlier build of our DFT code, then aged each by keeping whichever of over 100 local disturbances lowered it, and r²SCAN+rVV10 relaxed it to zero stress. This record uses 1 of them. Cell 1 is left out, as its film partly crystallised during the searches.", "check_against_measurements": "This film and charge haven't been checked. In the method's main check, which it missed, singly charged ions' barriers in SiO₂ and As₂Se₃ were about a quarter too low. Six looser comparisons were from 56% too low to 31% too high, and four disputed or doubtful measurements were missed by factors of 2 to 9.", "known_errors": "Cells' barriers scatter by a median 21% of their mean. A missed chain leaves a barrier too high, and a missed site too low. Searched twice as hard from another seed, 11 barriers under 2.8 eV moved by a mean of 7% (37% at worst). Higher ones are usually too high: 11 moved by a mean of 12% (39% at worst), mostly downwards. The RPA, at r²SCAN's structures, differed from 113 full shells' barriers by a mean of 4%, and VASP's r²SCAN from 14 barriers by 1%. In cells four times as large, 9 barriers at charge +1 moved by a mean of 1.4%, and 3 other saddles weren't found again. Real films have rarer and deeper traps, and other defects, than a few small cells do.", "film_alone": {"atoms_in_a_cell": {"O": 63, "Y": 42}, "density_g_per_cm3": 5.19, "r²SCAN_permittivity_at_Γ_as_a_median_of_three_cells": {"static": 17.87, "optical": 3.85}, "gap_at_Γ_eV": {"r²SCAN": 4.22, "r²SCAN+rVV10": 4.15, "PBEsol": 3.64, "HSE06": 5.21, "DD-PBE0": 6.03}}, "definitions": "A cell's barrier is the highest top on the lowest chain of hops found that takes the guest from its lowest site to a site at least 10 Å away, and counts from the lowest site. The search, in r²SCAN, pulled the guest from the low sites in many directions, ran elastic bands between some of them, converged the saddles that mattered, and relaxed to both sides of each. The other methods were run only at the first site and r²SCAN's one or two highest tops, so they can miss their own highest. It's that atom's own barrier, with no field and no other defect. The charge is the whole cell's, and the barrier has no correction for its images. The film's strain energy is that of its atoms as they stand, with the guest taken away, over the untouched film. Its lasting change compares the last site with the first, each emptied and relaxed. Two of the film's atoms count as bonded up to 0.33 Å over their covalent radii's sum, unless both are Si, Ge, B or P and they share two or more N, O or C neighbours. A bond is listed as broken or made only if their distance also changes by over 0.5 Å, and a metal's contacts with metals, Si or Ge aren't listed.", "this_charge's_mean_energy_over_the_stablest_at_mid-gap_eV": {"r²SCAN": 0.0, "HSE06": 0.0}, "mean_barrier_eV": {"r²SCAN": 3.68, "r²SCAN+rVV10": 3.7, "PBEsol": 3.19, "HSE06": 3.62, "DD-PBE0": 3.66}, "methods_spread_percent_of_r²SCAN's": 14, "rates": {"about": "log₁₀ of the rate a second of such a move, from each method's mean barrier, with an assumed prefactor of 10¹³ a second, no field, and the film and the charge unchanged. An error of 0.2 eV is 1.5 powers of ten at 400 °C.", "100 °C": {"r²SCAN": -36.7, "r²SCAN+rVV10": -37.0, "PBEsol": -30.1, "HSE06": -35.9, "DD-PBE0": -36.4, "r²SCAN's_slowest_and_fastest_cells": [-36.8, -36.8]}, "400 °C": {"r²SCAN": -14.6, "r²SCAN+rVV10": -14.7, "PBEsol": -10.9, "HSE06": -14.1, "DD-PBE0": -14.4, "r²SCAN's_slowest_and_fastest_cells": [-14.6, -14.6]}}, "by_cell": {"cell 2": {"search": "7 paths that a learned potential proposed, 303 pulls and 11 bands met 183 sites and 48 converged saddles, in 16,565 force calls, of which the last 5,203 gained little or nothing.", "barrier_eV": {"r²SCAN": 3.68, "r²SCAN+rVV10": 3.7, "PBEsol": 3.19, "HSE06": 3.62, "DD-PBE0": 3.66}, "r²SCAN": {"lowest_site": {"film's_bonds_changed": {"broken": {"Y–O": 15}, "made": {"Y–O": 15}}, "neighbours_Å": "O 1.82, O 1.85, O 1.91, Y 3.25", "guest's_Bader_charge_e": 1.21, "cell's_moment_μB": 0, "highest_filled_level": {"over_the_film's_valence_edge_eV": -0.0, "share_on_the_guest": 0.33}, "film's_strain_energy_eV": 4.23, "atoms_within_3.6_Å_of_the_guest_xyz": "O 0.28 0.48 -1.73; O -0.99 1.43 0.63; O 1.72 0.45 0.69; Y 0.19 -1.69 -2.38; Y 0.75 2.48 1.58; O -2.00 -1.01 -2.26; Y -2.32 -2.26 -0.34; Y -2.45 0.45 2.13; O 1.53 -2.76 -0.94; Y 3.02 -1.38 -0.23; O 2.00 -2.20 1.82"}, "highest_top": {"distance_from_the_lowest_site_Å": 10.7, "film's_bonds_changed_since_then": {"broken": {"Y–O": 28}, "made": {"Y–O": 26}}, "neighbours_Å": "O 1.78, O 1.92, O 2.21, Y 2.93", "guest's_Bader_charge_e": 1.2, "cell's_moment_μB": 0, "highest_filled_level": {"over_the_film's_valence_edge_eV": 0.02, "share_on_the_guest": 0.31}, "lowest_empty_level": {"over_the_film's_valence_edge_eV": 3.13, "share_on_the_guest": 0.41}, "film's_strain_energy_eV": 5.4, "atoms_within_3.6_Å_of_the_guest_xyz": "O 0.72 -1.61 0.23; O 1.58 0.94 -0.55; O -1.26 -0.28 1.79; O -1.05 2.52 -0.94; Y -2.55 1.37 0.46; Y 0.40 1.76 -2.42; O 1.14 2.09 1.91; O 1.45 -0.48 2.68; Y 2.78 0.50 1.29; Y -0.10 -2.12 2.31; Y 0.74 3.28 0.16; Y 0.61 -3.26 -1.30"}, "hops": [{"top_eV": 3.46, "neighbours_at_the_top_Å": "O 1.78, O 1.83, Y 2.74, Y 2.94", "next_site_eV": 2.33, "neighbours_there_Å": "O 1.81, O 1.83, O 1.88, Y 2.77", "guest_moves_Å": 3.5, "film's_largest_move_Å": 1.9, "lesser_sites_passed": 4}, {"top_eV": 3.66, "neighbours_at_the_top_Å": "O 1.78, O 1.84, O 2.01, Y 2.76", "next_site_eV": 1.27, "neighbours_there_Å": "O 1.83, O 1.95, O 1.96, Y 2.81, Y 3.29", "guest_moves_Å": 3.3, "film's_largest_move_Å": 1.9, "lesser_sites_passed": 4}, {"top_eV": 3.2, "neighbours_at_the_top_Å": "O 1.86, O 1.91, O 2.10, Y 3.11, Y 3.47", "next_site_eV": 1.74, "neighbours_there_Å": "O 1.85, O 1.86, O 1.98, Y 2.92", "guest_moves_Å": 1.2, "film's_largest_move_Å": 1.6, "lesser_sites_passed": 1}, {"top_eV": 3.15, "top_is": "the highest point of a pull or a band, as no saddle converged", "neighbours_at_the_top_Å": "O 1.78, O 1.84, Y 2.84, Y 3.03", "next_site_eV": 0.77, "neighbours_there_Å": "O 1.86, O 1.87, O 2.00, Y 3.38", "guest_moves_Å": 3.6, "film's_largest_move_Å": 1.7, "lesser_sites_passed": 10}, {"top_eV": 2.92, "neighbours_at_the_top_Å": "O 1.86, O 1.87, O 2.31, Y 2.81", "next_site_eV": 1.2, "neighbours_there_Å": "O 1.85, O 1.88, O 1.99, Y 3.28, Y 3.29", "guest_moves_Å": 4.1, "film's_largest_move_Å": 3.1, "lesser_sites_passed": 9}, {"top_eV": 3.68, "top_is": "the highest point of a pull or a band, as no saddle converged", "neighbours_at_the_top_Å": "O 1.78, O 1.92, O 2.21, Y 2.93", "next_site_eV": 2.53, "neighbours_there_Å": "O 1.77, O 1.88, Y 3.09", "guest_moves_Å": 2.2, "film's_largest_move_Å": 1.6, "lesser_sites_passed": 2}], "film's_bonds_changed_at_the_end": {"broken": {"Y–O": 31}, "made": {"Y–O": 31}}, "lasting_change_in_the_film_eV": 0.44}}}, "doubts": ["Some of these results are doubtful; see the notes after them."], "notes_on_the_results": {"doubts": ["The highest top in cell 2 is the highest point of a pull or a band, as no saddle converged, so it's rough, and more often too high than too low."]}, "run_times": ["further relaxations at one charge, in r²SCAN at the searches' cutoff, in our DFT code (106 atoms): 76 s on one H100.", "a stretch of the search for hops, in r²SCAN at the searches' cutoff, in our DFT code, 2 runs (106 atoms): 376 to 1,158 s each on one H100.", "searches for saddles and their ends with a learned potential, and not DFT, 2 runs (106 atoms): 498 to 535 s each on one shared H100.", "saddles from proposed paths, in r²SCAN at the searches' cutoff, in our DFT code (106 atoms): 165 s on one H100.", "single points in r²SCAN, with the search for lower states, in our DFT code, 4 runs (105 to 106 atoms): 234 to 716 s each on 8 vCPUs (AMD EPYC 9755).", "single points in r²SCAN, then r²SCAN+rVV10, then PBEsol, with the search for lower states, in our DFT code, 3 runs (106 atoms): 202 to 215 s each on 8 vCPUs (AMD EPYC 9755).", "single points in HSE06, then DD-PBE0, with the search for lower states, in our DFT code, 3 runs (106 atoms): 16 to 18 s each on one H100.", "relaxations of the film with the guest taken out, in r²SCAN at the searches' cutoff, in our DFT code (105 atoms): 343 s on 4 vCPUs (AMD EPYC 9755)."]}